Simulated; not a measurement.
{"formula": "Ba4Y2Cu7O15", "space_group": "Cmmm", "property": "magnetic ground state among collinear orders", "method": {"name": "r²SCAN", "program": "dft", "known_error": "On oxides and halides that come out as metals without a U in our tests, it told rightly whether a magnet has a net moment or is an antiferromagnet in 25 of 44, and gave moments to 32 of 38 that have no magnetic order. Its competing phases and elements may have used any of our builds. Put on one zero, their energies agreed within 0.13 meV per atom in nine of ten, but about one magnetic run in fifty ended in another state."}, "notes": ["The moments are spins alone, and a site's is that within a sphere whose radius is about 0.4 of its atom's shortest bond.", "A label such as Cu3 counts that element's sites, in the structure's order.", "Without a U, r²SCAN can turn an insulating oxide or halide with moments into a metal.", "r²SCAN can give a metal moments that are too large, or that the real one lacks, and can choose the wrong order."], "caution": "Some of these results are doubtful; see the notes after them.", "structure": {"cell": {"a": 3.86, "b": 50.387, "c": 3.837}, "sites": [["Ba", "4i", 0, 0.0419, 0], ["Ba", "4i", 0, 0.1881, 0], ["Y", "4i", 0, 0.1152, 0], ["Cu", "2c", 0.5, 0, 0.5], ["Cu", "4j", 0, 0.27, 0.5], ["Cu", "4j", 0, 0.3518, 0.5], ["Cu", "4j", 0, 0.4182, 0.5], ["O", "2d", 0, 0, 0.5], ["O", "4i", 0, 0.3563, 0], ["O", "4i", 0, 0.4128, 0], ["O", "4j", 0, 0.0873, 0.5], ["O", "4j", 0, 0.1438, 0.5], ["O", "4j", 0, 0.2329, 0.5], ["O", "4j", 0, 0.3061, 0.5], ["O", "4j", 0, 0.4632, 0.5]], "relaxed_in": "r²SCAN", "starting_structure": "a calculated one from the Materials Project"}, "values": {"magnetic_order": "antiferromagnetic", "kind_of_order_is_decided_in_this_method": true, "net_moment_μB_per_formula_unit": 0.0, "site_moments_μB": {"Cu3": [0.44, -0.44], "Cu4": [0.42, -0.42]}, "list_of_orders": [{"order": "the ground state's order (spins opposed in all of the Cu3–Cu4 pairs at 3.35 Å, all of the Cu3–Cu3 pairs at 3.83 Å, all of the Cu4–Cu4 pairs at 3.83 Å, all of the Cu3–Cu3 pairs at 3.86 Å and all of the Cu4–Cu4 pairs at 8.24 Å)", "energy_meV_per_magnetic_atom": -32}, {"order": "spins opposed in all of the Cu3–Cu4 pairs at 3.35 Å, all of the Cu3–Cu3 pairs at 3.83 Å, all of the Cu4–Cu4 pairs at 3.83 Å, all of the Cu3–Cu3 pairs at 3.86 Å and none of the Cu4–Cu4 pairs at 8.24 Å", "energy_meV_per_magnetic_atom": -32}, {"order": "spins opposed in none of the Cu3–Cu4 pairs at 3.35 Å, all of the Cu3–Cu3 pairs at 3.83 Å, all of the Cu4–Cu4 pairs at 3.83 Å, all of the Cu3–Cu3 pairs at 3.86 Å and none of the Cu4–Cu4 pairs at 8.24 Å", "energy_meV_per_magnetic_atom": -28}, {"order": "weak moments (no moment on Cu)", "energy_meV_per_magnetic_atom": 0}]}, "ground_state": {"method": "r²SCAN", "program": "dft", "energy_above_hull_meV_per_atom": 4}, "notes_on_the_results": {"notes": ["By their coarse meshes of k-points, the list's energies can be several meV off.", "Spins are opposed in all of the Cu3–Cu4 pairs at 3.35 Å and in all of the Cu3–Cu3 pairs at 3.84 Å. The pairs that O bridges at over 140° are Cu–O–Cu at 3.84 Å (164 to 167°) and 3.86 Å (164 to 167°), all opposed.", "This is the lowest state found from 18 collinear starts. The list's distances and energies, per magnetic atom, are from rougher runs with fewer k-points, on the structure relaxed from parallel spins. With the two compared states relaxed and with the full k-points, this state lies 37 meV per magnetic atom below parallel spins. The list leaves out the state without moments, which lies at +1.2. The atoms that count as magnetic here are 4/7 of the Cu."]}}